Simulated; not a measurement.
{"fragment": "cyclo[CH2CH2CH2CHCH]", "formula": "C5H8", "face": "Al₃Sc(111)", "about": "Part of a network of reactions for the thermal atomic layer deposition of Al3Sc on itself. The slab was cut from the crystal at rev-vdW-DF2's lattice (a = 4.094 Å), and is 7.3 Å thick, with its lowest 50% of atoms held and Al and Sc outermost. In rev-vdW-DF2 it had the lowest surface energy of 9 endings of 5 low-index faces that aren't polar, each in its smallest cell, at chemical potentials midway between those of the film's equilibria with its two neighbouring solids. In rev-vdW-DF2's tests of this slab with Cl, CO and an adatom, a finer k-mesh than the energies' moved an energy of adsorption by up to 0.03 eV (2.3%), a wider cell (where the site was the same) by 0.04 eV (2.8%), and more held layers by 0.11 eV (7.6%), where the percentages are of those energies' mean size.", "method": "Plane-wave PAW DFT. rev-vdW-DF2 made the structures and vibrations, from starts that learned potentials proposed, and r²SCAN+rVV10, optB88-vdW and RPBE are single points on those structures. optB88-vdW is close kin to rev-vdW-DF2, so their agreement shows little, and RPBE has no dispersion, so it binds large fragments too weakly. A star marks what is adsorbed. Each fragment is alone in its cell on a clean face, where a film that grows is crowded and rough. Energies are electronic, with no zero-point energy unless they say so. The slab is Al48Sc16, with its lowest 32 atoms held, in a cell of 1.16 nm² by 25 Å, with a dipole correction. Its k-mesh is 2×2 shifted for structures and 3×3 shifted for energies, which are extrapolated from a Gaussian smearing of 0.2 eV. Each energy had a search for lower electronic states. rev-vdW-DF2's also tested for a magnet, and the other methods have spin only where it found one. Free molecules and solids were relaxed in rev-vdW-DF2 too, in cells and meshes of their own, and each method has one cutoff for them and the slab. Atoms count as bonded within 1.22 times the sum of their covalent radii plus 0.1 Å, and hollows of different stacking aren't told apart. Wavenumbers are with the slab held still, so by the reduced mass the stretch of a bond to one of its atoms is too low, by up to about half where that atom is much the lighter.", "search": "The learned potential PET-MAD relaxed 112 starts, which were made by docking it at random sites. It then tried 96 changes to the lowest. Another learned potential relaxed 144 more starts. DFT relaxed 5 of the proposed structures.", "known_errors": ["Against 9 binding energies of H, O and small molecules on Ru, Rh and Ir, derived from measurements, the mean absolute error was 0.33 eV (29% of the mean size) in rev-vdW-DF2, 0.49 (43%) in r²SCAN+rVV10, 0.33 (29%) in optB88-vdW and 0.29 (25%) in RPBE. In rev-vdW-DF2, all of them were too strong. RPBE's error is mostly that of NH₃ and two alkanes, which it binds too weakly or not at all. In rev-vdW-DF2, 7 differences between them of over 0.2 eV (0.61 on average) were 25% off, and 100% had the right sign. So rev-vdW-DF2 missed our pass mark (0.2 eV and 25%, with differences under 50% off and 85% right in sign). Trends between faces are barely tested. No measured case had a halogen, a precursor or a large ligand, or was on Mo or a compound.", "A random 75 early fragments were searched again, about three times as hard and from another seed. In rev-vdW-DF2 that found a state over 0.1 eV lower (3% of a mean formation energy) in 6 of them, by at most 0.8 eV. The larger ones among them had had about 50 to 65 starts on PET-MAD, where later ones have 112."], "adsorption_energy_eV": {"reaction": "cyclo[CH2CH2CH2CHCH](g) → cyclo[CH2CH2CH2CHCH]*", "rev-vdW-DF2": -0.85, "r²SCAN+rVV10": -0.96, "optB88-vdW": -0.87, "RPBE": 0.22, "range": "1.18 eV, 163% of their mean size (0.11 eV without RPBE)", "signs": "differ, but only by RPBE's"}, "formation_energy_eV": {"reaction": "5 CH4(g) → cyclo[CH2CH2CH2CHCH]* + 6 H2(g)", "rev-vdW-DF2": 3.95, "r²SCAN+rVV10": 4.46, "optB88-vdW": 3.93, "RPBE": 5.59, "range": "1.66 eV, 37% of their mean size (0.53 eV without RPBE)", "signs": "agree"}, "desorption": {"about": "Whole, by detailed balance with an ideal gas, assuming that every collision sticks with no barrier, on 15 sites a nm². It may react sooner. The adsorbate's atoms vibrate harmonically on a rigid slab, with imaginary modes and those under 50 cm⁻¹ raised to that, which understates the entropy of what is loosely bound.", "°C": [200, 300, 400], "rev-vdW-DF2_zero_point_change_on_adsorbing_eV": -0.0, "free_energy_of_adsorption_at_10_Pa_eV": {"rev-vdW-DF2": [0.48, 0.76, 1.03], "r²SCAN+rVV10": [0.37, 0.65, 0.92], "optB88-vdW": [0.47, 0.74, 1.02]}, "log10_rate_constant_per_s": {"rev-vdW-DF2": [9.1, 10.6, 11.6], "r²SCAN+rVV10": [8.0, 9.6, 10.8], "optB88-vdW": [9.0, 10.5, 11.5], "range": [1.1, 1.0, 0.8]}, "unbound_at_this_structure_or_too_weakly_bound_for_a_rate_in": ["RPBE"]}, "in_rev-vdW-DF2": {"bonded": "C to 1 Al and 1 Sc (×2); H to 1 Sc (×2)", "bonds_to_the_slab_Å": {"C1–Al(s)": [2.12], "C1–Sc(s)": [2.37], "H2–Sc(s)": [2.29], "C3–Al(s)": [2.12], "C3–Sc(s)": [2.38], "H4–Sc(s)": [2.29]}, "own_bonds_Å": {"C1–C3": 1.57, "C3–C5": 1.55, "C5–C8": 1.53, "C1–C11": 1.55, "C8–C11": 1.53}, "bader_charge_e": -1.42, "bader_charges_e": {"C1": -0.7, "C3": -0.7, "C5": 0.05, "C8": 0.04, "C11": 0.05}, "work_function_eV": {"clean": 4.43, "with_it": 3.95}, "d_band_centre_of_the_bonded_atoms_when_clean_eV": 1.95, "largest_move_of_a_slab_atom_Å": 0.23, "wavenumbers_cm-1": "61 76 123 203 205 244 338 434 554 622 805 839 852 894 915 949 992 995 1013 1014 1135 1160 1208 1259 1265 1282 1295 1308 1424 1432 1441 2713 2722 2910 2912 2937 2986 2988 2993", "poses_and_their_eV_above_it_on_the_structures_mesh": [["C to 1 Al and 1 Sc (×2); H to 1 Sc (×2)", 0.0], ["C to 1 Al and 1 Sc (×2); C to 1 Sc; H to 1 Sc", 0.05], ["no bond to the slab", 0.08]], "structure_Å": "C1 0.00 0.00 1.70; H2 -1.09 0.18 1.88; C3 0.79 1.36 1.70; H4 0.08 2.21 1.88; C5 1.69 1.31 2.96; H6 1.86 2.32 3.38; H7 2.68 0.89 2.72; C8 0.95 0.36 3.91; H9 1.59 -0.01 4.73; H10 0.08 0.86 4.36; C11 0.49 -0.76 2.96; H12 -0.29 -1.41 3.37; H13 1.35 -1.41 2.72; Sc(s) -0.82 1.38 -0.04; Al(s) 0.50 -1.20 0.02; Al(s) 2.07 1.52 0.02"}, "run_times": ["a search for a fragment's poses with the learned potential PET-MAD (77 atoms): 730 s on 16 vCPUs (Intel Xeon).", "relaxations with a learned potential, and not DFT (77 atoms): 22 s on one shared H100.", "rev-vdW-DF2 relaxation of a slab, 6 runs (64 to 77 atoms): 17 to 196 s each on 16 vCPUs (AMD EPYC, Intel Xeon).", "rev-vdW-DF2 single point on a slab, with a search for lower electronic states, 4 runs (64 to 77 atoms): 14 to 185 s each on 16 vCPUs (AMD EPYC).", "r²SCAN+rVV10 single point on a slab, with a search for lower electronic states, 2 runs (64 to 77 atoms): 59 to 154 s each on 16 vCPUs (AMD EPYC).", "optB88-vdW single point on a slab, with a search for lower electronic states, 2 runs (64 to 77 atoms): 23 to 41 s each on 16 vCPUs (AMD EPYC, Intel Xeon).", "RPBE single point on a slab, with a search for lower electronic states, 2 runs (64 to 77 atoms): 12 to 35 s each on 16 vCPUs (AMD EPYC).", "rev-vdW-DF2 force constants of an adsorbate by finite differences in the DFT code, 3 runs (77 atoms): 203 to 375 s each on 16 vCPUs (AMD EPYC)."]}